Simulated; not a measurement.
{"formula": "Sr2CaSbO6", "space_group": "C2/m", "property": "magnetic ordering temperature, exchange couplings and magnons", "method": {"name": "r²SCAN linear response, with a classical Monte Carlo", "program": "The DFT code and UppASD 6.0.2"}, "notes": ["These values belong to the calculated collinear order, which may well not be the real one, and another order would have others.", "The spins are turned slightly, with all the electrons free to relax, and the energy is mapped on E = −Σ J e·e over pairs of unit vectors, so a positive J favours parallel spins.", "The Curie–Weiss temperature is much rougher than an ordering temperature, and can have the wrong sign where couplings compete.", "A coupling's neighbours are the number of such pairs that an atom of its first site has, on average.", "An element's sites are numbered as they come in the structure.", "The values leave out spin–orbit coupling.", "The remaining notes are on the crystal's structure and ground state.", "r²SCAN can give a metal moments that are too large, or that the real one lacks, and can choose the wrong order."], "caution": "Some of these results are doubtful; see the notes after them.", "structure": {"cell": {"a": 10.11, "b": 5.859, "c": 5.907, "beta": 124.85}, "sites": [["Sr", "4i", 0.2464, 0, 0.7328], ["Ca", "2a", 0, 0, 0], ["Sb", "2d", 0, 0.5, 0.5], ["O", "4i", 0.271, 0, 0.1806], ["O", "8j", 0.0508, 0.2639, 0.3218]], "relaxed_in": "r²SCAN", "starting_structure": "a calculated one from the Open Quantum Materials Database"}, "values": {"curie_temperature_K": 96, "mean_field_temperature_K": 146, "curie_weiss_temperature_K": 146, "model_keeps_the_order": true, "magnon_bandwidth_meV": 640, "spin_wave_stiffness_meV_Å2": 634, "exchange_stiffness_pJ_per_m": 1.8, "mean_spins_with_what_they_induce_μB": {"O1": 0.2, "O2": 0.15}, "chief_couplings": [{"pair": "O2–O2", "distance_Å": 2.77, "neighbours": 1, "J_meV": 0.9}, {"pair": "O2–O2", "distance_Å": 2.82, "neighbours": 1, "J_meV": 0.09}, {"pair": "O2–O2", "distance_Å": 3.09, "neighbours": 1, "J_meV": 2.7}, {"pair": "O2–O2", "distance_Å": 3.32, "neighbours": 1, "J_meV": 1.5}, {"pair": "O2–O2", "distance_Å": 3.32, "neighbours": 1, "J_meV": -0.1}, {"pair": "O2–O2", "distance_Å": 3.95, "neighbours": 1, "J_meV": 8.0}, {"pair": "O1–O2", "distance_Å": 2.78, "neighbours": 2, "J_meV": 6.3}, {"pair": "O1–O2", "distance_Å": 2.81, "neighbours": 2, "J_meV": 5.8}, {"pair": "O1–O2", "distance_Å": 3.19, "neighbours": 2, "J_meV": 0.8}, {"pair": "O1–O2", "distance_Å": 3.28, "neighbours": 2, "J_meV": 1.2}, {"pair": "O1–O1", "distance_Å": 3.96, "neighbours": 1, "J_meV": 11.7}]}, "ground_state": {"method": "r²SCAN", "program": "dft", "energy_above_hull_meV_per_atom": 55, "magnetic_order": "ferromagnetic"}, "notes_on_the_results": {"notes": ["No d or f shell in it has a moment of over 0.25 μB, so the model takes the atoms with the largest moments for its spins. Such moments needn't act as rigid spins, so its temperatures may be far off.", "An oxide or a halide without a gap is often a false metal, whose couplings can be far from the real crystal's.", "In this calculation it is a metal.", "All of one atom's couplings add up to: O1 +44.2, O2 +33.3 meV. The model fades them out between 12 and 24 Å, and each sum is of the faded ones, though the chief couplings are given whole.", "In the model this order is stable against every small turn, so no spiral, canting or other order lies lower.", "Moments this small change their size as they turn, which the model leaves out, so the temperatures may be wrong by a factor of two or more.", "The magnons are from linear spin-wave theory without anisotropy. Their stiffness is the geometric mean of three principal values that run from 490 to 720 meV Å². The higher magnons would be broadened by the electrons' spin flips. The model holds these small moments at a fixed size, so its magnons may be far off.", "The response is on a k-mesh of 600 points, with a smearing of 0.1 eV.", "A metal's distant couplings converge slowly. In our test on 142 metals of up to 16 atoms, by the force theorem, a k-mesh 1.5 times as fine, with the couplings faded out by 36 Å, changed the mean-field temperature by a median 1%. It changed those stiffnesses and magnon speeds that we would give as values by a median 3%, and one in ten by over 14%, and it reversed the order's stability against small turns in 9 of the metals.", "The remaining notes are on the crystal's structure and ground state.", "Another structure of this formula, one from the Materials Project in space group P2_1/c, lies 10 meV per atom below the crystal.", "The crystal's carriers and moments are those of holes in its anions' p bands. A functional without exact exchange spreads such holes too far, and so can a hybrid on the same symmetric structure. A real crystal would probably trap them, on single anions or in bonds between two, and not be a magnetic metal."]}, "run_times": {"this_property": ["r²SCAN single point (10 atoms, 5×5×5 k-mesh, spin-polarised, light settings): 21 s on 4 vCPUs (Intel Xeon).", "r²SCAN single point with exchange couplings (10 atoms, 600 k-points, spin-polarised): 6.8 min on 8 vCPUs (Intel Xeon).", "UppASD, classical Heisenberg Monte Carlo temperature scan with the model's ground state and spin waves (6 spins and 7,218 couplings per cell, supercells of some thousands of spins): 4.2 min on 4 vCPUs (AMD EPYC).", "Together these used 73 vCPU-minutes."]}}